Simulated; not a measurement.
{"material": "amorphous Ga₂O₃", "defect": "W in place of Ga", "method": "These results are calculated by density functional theory, in the hybrid HSE06 unless a key names another functional. The film is modelled by 6 periodic cells, with no surface, which were chosen from 8 for a low energy and a wide gap. First the learned potential PET-MAD-S 1.6 quenched them from the melt at about 50 K/ps, with springs to keep hot anions from pairing. r²SCAN then aged each by keeping whichever of over 100 local disturbances lowered it, and r²SCAN+rVV10 relaxed it to zero stress. Plain r²SCAN then relaxed its atoms once more. Each site is a random Ga atom of a cell. The film only relaxes about the defect, and isn't melted or annealed with it, so an impurity that was there during growth may be bonded otherwise. Our plane-wave PAW DFT code relaxed each charge at fixed volume and spin, first in r²SCAN (500 eV) from distorted starts and from the neighbouring charges' structures, and then in HSE06 (450 eV) from the best of those, at the k-point (¼, ¼, ¼), with Γ too for the band edges. Spin–orbit coupling and zero-point motion are left out. Charged cells have Kumagai and Oba's correction, and vertical levels that of Gake et al., both in our own code, with the film's dielectric constants from perturbation theory in r²SCAN, at Γ in one to three of its cells.", "known_error": "In our tests, mostly on vacancies, H and main-group guests in oxides and nitrides, a site's thermodynamic level in HSE06 moved by 0.05 eV in VASP at the same structures (root mean square), by 0.2 in a cell four times as large, and by 0.2 with 60% more starts, which moved a mean of six sites by 0.1. Most hardly moved, and a few by 1 eV or more. Those starts moved HSE06's vertical levels by 0.4 eV, and formation energies in both HSE06 and r²SCAN by 0.2, apart from two sites in Si₃N₄. Where we compared them, HSE06's gaps of such cells lay from about 1.5 eV under measured ones (SiO₂ and AlN) to about 1 over (Nb₂O₅), so whether a level near an edge is in a real film's gap isn't settled.", "check_against_measurements": "In HSE06, eleven vertical levels in amorphous oxides were 0.9 eV from measured absorption, photoemission and detrapping energies (root mean square), which misses our bar of 0.6, though an absorption also has the attraction that these leave out. The error in a change was 1.2 eV, against 2.1 for predicting none. HSE06's thermodynamic levels in two silicate glasses failed against redox potentials in melts: under 80% of pairs were in order, and changes were worse than predicting none. A melt compensates each charge and these cells don't, and the errors follow the defect's charge, by about 1 eV for each unit.", "definitions": "A level is the Fermi level at which two relaxed charges are equal in energy, whatever barrier lies between them. A vertical level keeps the atoms of its first charge, and has no attraction between electron and hole. Each method's edges are its own highest filled and lowest empty levels of the same cell with nothing added. They can be tail states, and they and the film's own traps can lie on the miscoordinated atoms that a fast quench leaves. U is the level at which a charge gains an electron less that at which it loses one. It is given only at sites where every carrier is on or beside the defect, and the spin on the W changes in both steps with no bond between anions made or broken, so its mean needn't be the difference of the mean levels. A carrier counts as spread if under about half of it lies in a sphere of 15 atoms' volume. So small a cell can't hold a shallow, hydrogen-like state. A state with no unpaired electron is spin-restricted. Each method has its own state of each charge, which is the lowest that it found, except that one with a spread carrier has to be 0.7 eV lower to count, and one with a carrier trapped elsewhere 0.5 eV. Charges that weren't tried can be lower, as the film itself can trap further carriers. A bond is any contact within 0.45 Å of the covalent radii's sum that no third atom bridges at over 80°. Formation energies have the Fermi level at the method's own valence edge, and exchange atoms with bcc W and α-Ga. They leave out what the glass itself gained, where undoing the defect shows a gain. If the W held all the change, its formal valence would be the charge plus 3. An atom's spin or share is that in its Voronoi cell.", "charges_tried": ["+3", "+2", "+1", "0", "−1"], "site": "1 of 6", "place_angstrom": [10.0, 10.26, 9.36], "bonds_of_the_Ga_that_was_there_in_r2scan": "O at 1.84, O at 1.89, O at 1.91, O at 1.99, O at 2.03 Å", "the_host_cells_atoms_by_number_of_bonds_in_r2scan": {"Ga": {"4": 16, "5": 20, "6": 6}, "O": {"2": 1, "3": 50, "4": 12}}, "structure_before_relaxing_made_from_the_r2scan_host": {"lattice_angstrom": [[11.111, 0.098, 0.059], [0.102, 10.433, 0.263], [0.052, 0.265, 10.515]], "positions_angstrom": {"Ga1": [1.2, 8.9, 10.68], "Ga2": [6.72, 6.31, 1.29], "Ga3": [4.69, 10.46, 4.02], "Ga4": [2.4, 1.36, 5.32], "Ga5": [0.75, 6.71, 3.29], "Ga6": [3.93, 7.1, 3.35], "Ga7": [7.64, 6.76, 4.57], "Ga8": [7.87, 10.58, 6.47], "Ga9": [4.87, 10.24, 7.3], "Ga10": [8.64, 5.41, 9.49], "Ga11": [9.61, 8.95, 4.11], "Ga12": [8.02, 1.93, 9.23], "Ga13": [0.39, 2.63, 6.72], "Ga14": [7.77, 4.08, 3.4], "Ga15": [0.97, 6.97, 7.98], "Ga16": [3.79, 9.96, 0.9], "Ga17": [10.51, 0.43, 1.22], "Ga18": [8.23, 3.24, 6.55], "Ga19": [3.12, 8.26, 6.11], "Ga20": [4.16, 3.68, 3.56], "Ga21": [2.59, 4.76, 1.36], "Ga22": [6.22, 7.37, 7.66], "Ga23": [4.3, 7.14, -0.04], "Ga24": [2.93, 4.66, 9.01], "Ga25": [0.08, 9.61, 6.34], "Ga26": [8.02, 1.29, 3.11], "Ga27": [6.53, 9.09, 2.54], "Ga28": [5.93, 2.19, 5.08], "Ga29": [11.17, 5.56, 0.23], "Ga30": [2.01, 1.66, 2.13], "Ga31": [10.14, 5.52, 5.84], "Ga32": [9.03, 7.78, 7.33], "Ga33": [2.04, 0.91, 8.44], "Ga34": [4.84, 1.81, 9.4], "Ga35": [6.63, 9.51, 9.96], "Ga36": [2.34, 5.07, 5.67], "Ga37": [6.11, 4.3, 9.17], "Ga38": [0.19, 2.93, 9.98], "Ga39": [1.76, 9.59, 3.54], "Ga40": [5.45, 4.99, 6.27], "Ga41": [9.3, 7.79, 1.32], "O42": [0.67, 5.65, 4.84], "O43": [8.42, 4.74, 5.06], "O44": [9.87, 1.63, 9.94], "O45": [1.35, 1.06, 3.73], "O46": [4.57, 8.45, 7.22], "O47": [9.44, 6.3, 0.33], "O48": [6.98, 5.29, 10.53], "O49": [6.32, 3.35, 6.48], "O50": [10.19, 9.11, 7.94], "O51": [9.38, 10.47, 2.79], "O52": [3.31, 0.21, 2.27], "O53": [7.96, 6.62, 8.27], "O54": [5.05, 6.97, 1.65], "O55": [0.92, 10.22, 9.39], "O56": [5.86, 0.36, 5.68], "O57": [6.41, 2.52, 10.02], "O58": [6.35, 0.44, 2.95], "O59": [6.27, 6.57, 5.77], "O60": [1.62, 4.32, 10.32], "O61": [8.36, 1.51, 7.41], "O62": [7.78, 8.47, 3.81], "O63": [10.22, 7.58, 2.89], "O64": [8.16, 10.44, 9.82], "O65": [10.25, 4.5, 9.85], "O66": [0.38, 8.89, 4.62], "O67": [3.64, 5.74, 10.38], "O68": [8.52, 2.85, 2.34], "O69": [0.92, 5.52, 1.83], "O70": [4.03, 4.3, 5.38], "O71": [4.33, 3.49, 8.84], "O72": [3.28, 6.74, 5.17], "O73": [3.1, 8.75, 10.64], "O74": [2.18, 5.53, 7.55], "O75": [7.44, 8.9, 7.27], "O76": [5.54, 0.32, 8.58], "O77": [3.28, 0.93, 7.07], "O78": [2.23, 7.81, 2.95], "O79": [1.09, 9.78, 1.73], "O80": [7.93, 3.86, 8.5], "O81": [5.6, 9.77, 0.94], "O82": [10.49, 6.39, 7.51], "O83": [9.42, 10.05, 5.62], "O84": [0.97, 7.19, 9.83], "O85": [3.13, 3.08, 2.04], "O86": [3.21, 1.14, 9.99], "O87": [0.48, 1.89, 1.13], "O88": [9.24, 7.21, 5.5], "O89": [3.11, 9.82, 5.07], "O90": [5.81, 7.92, 9.49], "O91": [5.99, 3.47, 3.66], "O92": [4.11, 1.82, 4.41], "O93": [7.49, 8.07, 1.14], "O94": [7.46, 5.83, 2.9], "O95": [3.5, 5.32, 2.93], "O96": [1.15, 2.55, 8.43], "O97": [0.75, 0.82, 6.42], "O98": [10.28, 9.09, 0.47], "O99": [5.37, 5.64, 8.01], "O100": [1.76, 3.19, 5.65], "O101": [7.83, 1.84, 4.92], "O102": [1.56, 8.43, 7.06], "O103": [5.03, 8.63, 3.61], "O104": [10.06, 3.75, 6.6], "W105": [10.0, 10.26, 9.36]}}, "gap_in_hse06_ev": 3.86, "gap_in_r2scan_ev": 2.68, "levels": [{"charges": "+3/+2", "above_valence_edge_in_hse06_ev": 2.86, "below_conduction_edge_in_hse06_ev": 1.01, "above_valence_edge_in_r2scan_ev": 2.28}, {"charges": "+2/+1", "above_valence_edge_in_hse06_ev": 3.13, "below_conduction_edge_in_hse06_ev": 0.74, "above_valence_edge_in_r2scan_ev": 2.12}, {"charges": "+1/0", "above_valence_edge_in_hse06_ev": 3.73, "below_conduction_edge_in_hse06_ev": 0.14, "above_valence_edge_in_r2scan_ev": 2.83}, {"charges": "0/−1", "above_valence_edge_in_hse06_ev": 4.17, "below_conduction_edge_in_hse06_ev": -0.31, "above_valence_edge_in_r2scan_ev": 3.31, "notes_on_hse06": ["Here it lies above the conduction edge, so charge −1 is at best metastable."]}], "vertical_levels": [{"from_charge": "+3", "to_charge": "+2", "above_valence_edge_in_hse06_ev": 3.79, "below_conduction_edge_in_hse06_ev": 0.07}, {"from_charge": "+2", "to_charge": "+3", "above_valence_edge_in_hse06_ev": 1.82, "below_conduction_edge_in_hse06_ev": 2.05}, {"from_charge": "+1", "to_charge": "+2", "above_valence_edge_in_hse06_ev": 1.78, "below_conduction_edge_in_hse06_ev": 2.09}, {"from_charge": "0", "to_charge": "+1", "above_valence_edge_in_hse06_ev": 2.75, "below_conduction_edge_in_hse06_ev": 1.11}, {"from_charge": "−1", "to_charge": "0", "above_valence_edge_in_hse06_ev": 3.14, "below_conduction_edge_in_hse06_ev": 0.72}], "u_by_charge_in_hse06_ev": {"+2": 0.27, "+1": 0.6, "0": 0.44}, "states_in_hse06": [{"charge": "+3", "unpaired_electrons": 0, "lowest_of_the_charges_tried_at_fermi_levels": "below 2.86 eV", "formation_energy_in_r2scan_ev": -5.14, "correction_included_in_hse06_ev": 1.74, "bonds_of_the_added_W": "O at 1.74, O at 1.76, O at 1.89, O at 2.05, O at 2.08, O at 2.09 Å", "unpaired_electrons_tried_in_either_method": [0], "starts": {"HSE06": 1, "r²SCAN": 8}, "largest_force_ev_per_angstrom": 0.028, "relaxed_positions_of_atoms_that_moved_over_0.15_angstrom": {"Ga2": [6.51, 6.54, 1.19], "Ga7": [7.69, 6.58, 4.54], "Ga8": [7.54, 9.64, 5.67], "Ga12": [8.04, 2.67, 10.5], "Ga13": [0.2, 2.51, 6.75], "Ga14": [7.51, 4.17, 2.91], "Ga18": [8.33, 3.33, 5.75], "Ga23": [4.15, 7.21, -0.12], "Ga31": [10.37, 5.54, 5.87], "Ga32": [9.05, 7.58, 7.36], "Ga37": [6.05, 4.32, 9.36], "Ga38": [0.38, 3.05, 10.05], "Ga40": [5.51, 4.85, 6.31], "O43": [8.46, 4.66, 4.46], "O44": [9.53, 1.51, 10.34], "O48": [6.91, 5.35, 10.71], "O49": [6.55, 3.29, 6.36], "O54": [4.88, 7.25, 1.58], "O55": [0.75, 10.36, 9.38], "O56": [5.86, 0.24, 5.58], "O57": [6.18, 2.58, 10.48], "O59": [6.35, 6.38, 5.78], "O61": [9.69, 1.37, 7.71], "O62": [7.72, 8.53, 4.06], "O64": [8.15, 10.05, 9.41], "O65": [10.23, 4.44, 10.11], "O68": [8.22, 2.79, 1.86], "O73": [3.01, 8.86, 10.45], "O75": [7.42, 8.6, 7.14], "O80": [7.88, 3.78, 9.02], "O88": [9.24, 6.98, 5.53], "O91": [5.99, 3.33, 3.53], "O93": [7.47, 8.22, 1.22], "O94": [7.2, 5.98, 2.8], "O95": [3.68, 5.33, 2.88], "O98": [10.19, 9.15, 0.34], "O101": [7.93, 1.83, 4.73], "O104": [9.96, 3.79, 6.42], "W105": [9.83, 10.5, 9.12]}}, {"charge": "+2", "unpaired_electrons": 1, "carriers": "on or beside the defect", "lowest_of_the_charges_tried_at_fermi_levels": "above 2.86 eV and below 3.13 eV", "formation_energy_in_r2scan_ev": -2.86, "correction_included_in_hse06_ev": 0.84, "bonds_of_the_added_W": "O at 1.76, O at 1.82, O at 1.99, O at 2.10, O at 2.13, O at 2.14 Å", "atoms_with_most_spin": [{"atom": "W105", "spin": 0.71}], "other_minima": [{"uncorrected_energy_over_this_in_hse06_ev": 0.15, "unpaired_electrons": 1}], "unpaired_electrons_tried_in_either_method": [1], "starts": {"HSE06": 2, "r²SCAN": 13}, "largest_force_ev_per_angstrom": 0.037, "relaxed_positions_of_atoms_that_moved_over_0.15_angstrom": {"Ga2": [6.53, 6.55, 1.21], "Ga7": [7.69, 6.58, 4.56], "Ga8": [7.54, 9.65, 5.68], "Ga12": [7.99, 2.65, 10.51], "Ga13": [0.17, 2.47, 6.77], "Ga14": [7.5, 4.17, 2.94], "Ga18": [8.33, 3.34, 5.77], "Ga23": [4.16, 7.19, -0.11], "Ga31": [10.37, 5.56, 5.9], "Ga32": [9.06, 7.62, 7.39], "Ga37": [6.02, 4.34, 9.37], "Ga38": [0.33, 3.03, 10.04], "O43": [8.44, 4.67, 4.48], "O44": [9.51, 1.58, 10.35], "O48": [6.9, 5.37, 10.72], "O49": [6.54, 3.29, 6.36], "O54": [4.88, 7.21, 1.6], "O56": [5.86, 0.24, 5.58], "O57": [6.13, 2.61, 10.5], "O59": [6.34, 6.38, 5.79], "O61": [9.75, 1.44, 7.66], "O62": [7.71, 8.53, 4.07], "O64": [8.14, 10.07, 9.51], "O65": [10.21, 4.45, 10.09], "O68": [8.19, 2.8, 1.88], "O73": [3.03, 8.84, 10.47], "O75": [7.41, 8.61, 7.15], "O80": [7.84, 3.78, 9.03], "O88": [9.24, 6.99, 5.55], "O91": [5.96, 3.34, 3.54], "O93": [7.48, 8.2, 1.26], "O94": [7.17, 5.97, 2.83], "O98": [10.22, 9.16, 0.34], "O100": [1.64, 3.17, 5.77], "O101": [7.92, 1.86, 4.72], "O104": [9.97, 3.8, 6.42], "W105": [9.84, 10.57, 9.1]}}, {"charge": "+1", "unpaired_electrons": 2, "carriers": "on or beside the defect", "lowest_of_the_charges_tried_at_fermi_levels": "above 3.13 eV and below 3.73 eV", "formation_energy_in_r2scan_ev": -0.75, "correction_included_in_hse06_ev": 0.35, "bonds_of_the_added_W": "O at 1.99, O at 2.02, O at 2.04, O at 2.04, O at 2.05, O at 2.13 Å", "atoms_with_most_spin": [{"atom": "W105", "spin": 1.49}], "other_minima": [{"uncorrected_energy_over_this_in_hse06_ev": 0.12, "unpaired_electrons": 2}, {"uncorrected_energy_over_this_in_hse06_ev": 0.39, "unpaired_electrons": 0}], "unpaired_electrons_tried_in_either_method": [0, 2], "starts": {"HSE06": 3, "r²SCAN": 21}, "largest_force_ev_per_angstrom": 0.022, "relaxed_positions_of_atoms_that_moved_over_0.15_angstrom": {"Ga1": [1.07, 8.91, 10.57], "Ga7": [7.74, 6.56, 4.47], "Ga8": [7.97, 10.33, 6.57], "Ga10": [8.55, 5.33, 9.61], "Ga12": [7.74, 2.37, 10.45], "Ga14": [7.82, 3.88, 3.29], "Ga16": [3.64, 9.94, 0.84], "Ga18": [8.32, 3.0, 7.27], "Ga24": [2.45, 4.13, 8.7], "Ga26": [8.0, 1.13, 2.91], "Ga27": [6.43, 8.97, 2.55], "Ga28": [6.22, 2.2, 5.01], "Ga32": [9.1, 7.61, 7.35], "Ga33": [1.93, 0.85, 8.3], "Ga34": [4.7, 1.85, 9.34], "Ga37": [5.39, 4.6, 9.6], "Ga40": [5.6, 4.89, 6.35], "O43": [8.82, 4.94, 4.54], "O44": [9.91, 1.69, 10.21], "O46": [4.72, 8.54, 7.09], "O49": [6.65, 3.32, 6.49], "O53": [8.01, 6.43, 8.24], "O55": [0.72, 10.29, 9.35], "O56": [6.18, 0.51, 5.82], "O57": [5.88, 2.82, 10.34], "O59": [6.45, 6.42, 5.8], "O61": [8.71, 1.16, 7.45], "O62": [7.8, 8.27, 3.66], "O64": [7.99, 10.84, 10.2], "O67": [3.92, 5.6, 10.43], "O68": [8.11, 2.59, 1.72], "O71": [4.11, 3.44, 8.61], "O75": [7.52, 8.8, 7.48], "O80": [8.07, 3.54, 9.0], "O81": [5.45, 9.77, 0.98], "O86": [3.09, 1.08, 9.86], "O94": [7.3, 5.65, 2.81], "O98": [10.13, 9.12, 0.34], "O101": [8.04, 2.2, 4.38], "W105": [9.71, 10.53, 9.23]}}, {"charge": "0", "unpaired_electrons": 3, "carriers": "on or beside the defect", "lowest_of_the_charges_tried_at_fermi_levels": "above 3.73 eV", "formation_energy_in_r2scan_ev": 2.08, "bonds_of_the_added_W": "O at 2.07, O at 2.08, O at 2.10, O at 2.10, O at 2.14, O at 2.20 Å", "atoms_with_most_spin": [{"atom": "W105", "spin": 2.22}, {"atom": "O61", "spin": 0.12, "from_the_added_atom_angstrom": 2.1, "bonds": "Ga at 1.84, Ga at 1.86, W at 2.14 Å"}, {"atom": "O50", "spin": 0.11, "from_the_added_atom_angstrom": 2.1, "bonds": "Ga at 1.86, Ga at 1.89, W at 2.10 Å"}], "other_minima": [{"uncorrected_energy_over_this_in_hse06_ev": 0.09, "unpaired_electrons": 1}, {"uncorrected_energy_over_this_in_hse06_ev": 0.2, "unpaired_electrons": 1}, {"uncorrected_energy_over_this_in_hse06_ev": 0.37, "unpaired_electrons": 1, "carriers": "some spread over the cell"}], "unpaired_electrons_tried_in_either_method": [1, 3], "starts": {"HSE06": 5, "r²SCAN": 20}, "largest_force_ev_per_angstrom": 0.01, "relaxed_positions_of_atoms_that_moved_over_0.15_angstrom": {"Ga1": [1.09, 8.91, 10.55], "Ga7": [7.74, 6.56, 4.46], "Ga8": [7.97, 10.35, 6.6], "Ga10": [8.55, 5.34, 9.6], "Ga12": [7.74, 2.36, 10.44], "Ga14": [7.81, 3.88, 3.28], "Ga16": [3.64, 9.96, 0.84], "Ga18": [8.3, 3.01, 7.27], "Ga24": [2.42, 4.13, 8.69], "Ga26": [7.99, 1.13, 2.91], "Ga28": [6.21, 2.21, 5.02], "Ga32": [9.09, 7.6, 7.35], "Ga33": [1.96, 0.86, 8.3], "Ga34": [4.71, 1.88, 9.33], "Ga35": [6.57, 9.65, 10.04], "Ga37": [5.39, 4.62, 9.6], "Ga40": [5.57, 4.9, 6.35], "O43": [8.82, 4.93, 4.53], "O44": [9.87, 1.71, 10.27], "O46": [4.7, 8.54, 7.09], "O48": [6.86, 5.39, 10.52], "O49": [6.63, 3.34, 6.49], "O53": [8.0, 6.42, 8.22], "O55": [0.8, 10.26, 9.3], "O56": [6.16, 0.51, 5.8], "O57": [5.87, 2.86, 10.34], "O59": [6.44, 6.42, 5.78], "O61": [8.66, 1.21, 7.42], "O62": [7.79, 8.28, 3.67], "O64": [7.9, 10.92, 10.22], "O67": [3.93, 5.63, 10.44], "O68": [8.08, 2.61, 1.73], "O71": [4.09, 3.46, 8.6], "O75": [7.49, 8.77, 7.41], "O80": [8.05, 3.56, 9.01], "O81": [5.44, 9.75, 0.98], "O82": [10.55, 6.29, 7.4], "O86": [3.1, 1.11, 9.88], "O94": [7.3, 5.65, 2.8], "O101": [8.03, 2.2, 4.38], "W105": [9.73, 10.54, 9.24]}}, {"charge": "−1", "unpaired_electrons": 2, "carriers": "on or beside the defect", "formation_energy_in_r2scan_ev": 5.4, "correction_included_in_hse06_ev": -0.05, "bonds_of_the_added_W": "O at 2.02, O at 2.06, O at 2.08, O at 2.12, O at 2.13, Ga at 2.66, O at 2.69 Å", "atoms_with_most_spin": [{"atom": "W105", "spin": 1.62}, {"atom": "O61", "spin": 0.12, "from_the_added_atom_angstrom": 2.1, "bonds": "Ga at 1.84, Ga at 1.87, W at 2.12 Å"}], "other_minima": [{"uncorrected_energy_over_this_in_hse06_ev": 0.29, "unpaired_electrons": 2, "carriers": "some away from the defect"}, {"uncorrected_energy_over_this_in_hse06_ev": 0.56, "unpaired_electrons": 4, "carriers": "some away from the defect"}, {"uncorrected_energy_over_this_in_hse06_ev": 0.78, "unpaired_electrons": 0}], "unpaired_electrons_tried_in_either_method": [0, 2, 4], "starts": {"HSE06": 4, "r²SCAN": 21}, "largest_force_ev_per_angstrom": 0.015, "relaxed_positions_of_atoms_that_moved_over_0.15_angstrom": {"Ga7": [7.75, 6.63, 4.53], "Ga8": [7.91, 10.34, 6.55], "Ga9": [4.98, 10.35, 7.32], "Ga12": [7.57, 2.61, 10.6], "Ga14": [7.82, 3.92, 3.39], "Ga18": [8.26, 2.99, 7.34], "Ga24": [2.44, 4.14, 8.69], "Ga26": [8.0, 1.19, 2.86], "Ga28": [6.2, 2.21, 5.03], "Ga34": [4.75, 1.93, 9.33], "Ga35": [6.88, 9.65, 9.95], "Ga37": [5.35, 4.7, 9.62], "Ga40": [5.57, 4.89, 6.36], "O43": [8.8, 4.94, 4.64], "O44": [10.06, 1.56, 10.1], "O46": [4.63, 8.58, 7.14], "O48": [6.86, 5.4, 10.56], "O49": [6.61, 3.33, 6.52], "O53": [7.98, 6.44, 8.25], "O56": [6.1, 0.5, 5.76], "O57": [5.73, 2.99, 10.45], "O59": [6.4, 6.41, 5.78], "O61": [8.48, 1.17, 7.5], "O64": [7.9, 11.25, 10.7], "O67": [3.91, 5.66, 10.45], "O68": [8.12, 2.77, 1.82], "O71": [4.11, 3.48, 8.56], "O75": [7.43, 8.69, 7.14], "O76": [5.64, 0.52, 8.59], "O80": [7.99, 3.61, 9.06], "O94": [7.33, 5.69, 2.9], "O101": [8.01, 2.19, 4.41], "O104": [9.91, 3.68, 6.71], "W105": [9.35, 10.44, 9.36]}}]}